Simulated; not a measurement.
{"formula": "AgGaMo2O8", "space_group": "P-3m1", "property": "refractive index and optical absorption", "method": {"name": "r²SCAN by independent particles, moved to HSE06's gap, without excitons, local fields, phonons or spin–orbit coupling", "program": "dft", "known_error": "In our tests on 54 crystals with direct gaps over 1.2 eV, it missed the refractive index measured below the gap by 3% on average, while Abbe numbers were about a quarter too high, and absorption near the edge was often only half the measured."}, "notes": ["The onsets share the error of HSE06's gap. In our tests on 35 oxides of early transition metals to which it gave over 4 eV, HSE06's gap was always wider than the measured one, mostly an edge of absorption, by 1.0 eV on average.", "Coordinates of k are in the reciprocal axes of the conventional cell.", "The remaining notes are on the crystal's structure and ground state.", "r²SCAN puts Cu's and Ag's filled d levels too high, so such a compound's gap is typically 0.8 to 1.5 eV too narrow, and can close."], "caution": "Some of these results are doubtful; see the notes after them.", "structure": {"cell": {"a": 5.637, "c": 6.365}, "sites": [["Ag", "1a", 0, 0, 0], ["Ga", "1b", 0, 0, 0.5], ["Mo", "2d", "1/3", "2/3", 0.2273], ["O", "2d", "1/3", "2/3", 0.9581], ["O", "6i", 0.1598, 0.8402, 0.3153]], "relaxed_in": "r²SCAN", "starting_structure": "a calculated one from the Alexandria database"}, "values": {"refractive_index_at_long_wavelengths": 1.98, "electronic_permittivity": 3.92, "refractive_index_at_589_nm": 2.03, "refractive_index_at_589_nm_by_polarisation": {"across c": 2.02, "along c": 2.04}, "birefringence_at_long_wavelengths": 0.026, "birefringence_at_589_nm": 0.022, "abbe_number": 29, "onset_of_direct_absorption_at_1_per_μm_eV": 4.69, "onset_above_band_gap_eV": 0.08, "onset_of_direct_absorption_at_10_per_μm_eV": 4.88, "direct_absorption_at_589_nm_per_μm": 0, "efficiency_of_an_ideal_solar_cell_0.5_μm_thick_by_direct_absorption_percent": 0.0}, "ground_state": {"method": "r²SCAN", "program": "dft", "energy_above_hull_meV_per_atom": 26, "magnetic_order": "none"}, "notes_on_the_results": {"notes": ["Every transition is moved up by 1.28 eV, which makes the least direct gap 4.69 eV, as in HSE06. The band gap in HSE06 is 4.61 eV, and without phonons nothing is absorbed between the two.", "The transition across r²SCAN's least direct gap, at a point near k = (0, 0.44, 0.2), is weak: its Kane energy 2|p|²/m is 0.03 eV, as a mean over polarisations (0.01 across c and 0.08 along c). That is summed over the 2 transitions within about 0.03 eV of the lowest. The first transition at that point whose mean Kane energy is 1 eV or more lies 3.04 eV higher.", "The polarisations' onsets lie close together: their spread, from where one reaches 1 per μm to where all do, is 0.01 eV.", "Up to 12 eV, the mean ε₂, smoothed, has peaks of 1.8 at 5.1 eV, 6.2 at 6.4 eV, 5.8 at 9.2 eV and 4.1 at 11.0 eV.", "Spin–orbit coupling, which is left out, narrows the band gap by 0.08 eV, and may move the onsets by as much."]}, "run_times": {"this_property": ["HSE06 single point with band energies (12 atoms, 36 k-points, bands at 6 k-points): 22 s on 16 vCPUs (AMD EPYC).", "r²SCAN single point with independent-particle optics, 2 runs (12 atoms, 5×5×5 k-mesh): 14 s (1 k-point for the optics, 30 empty bands) and 5.0 min (48 empty bands) on 4 vCPUs (AMD EPYC).", "Together these used 27 vCPU-minutes."]}}